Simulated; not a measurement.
{"material": "amorphous Ta₆₂La₃₈ oxide", "nominal_atomic_percent": {"La": 12.18, "O": 67.95, "Ta": 19.87}, "how_its_cells_were_made": "The learned potential PET-MAD-S 1.6 cooled 6 melts of about 100 atoms (starting temperature 4200 to 4500 K) at 93 to 98 K/ps, with its pressure corrected to DFT's, to 45% of their starting temperature, and then to 300 K in a few ps. VASP, in r²SCAN+rVV10 without spin, then relaxed each glass's atoms and volume at 0 K. Springs kept the hot anions from pairing. So fast a quench leaves more disorder than a real glass has, and the composition may really crystallise or unmix.", "cells": 6, "density": {"method": "The volume that VASP's r²SCAN+rVV10 gave after the learned potential's quench.", "known_error": "It was 4% from the measured density (root mean square) in 45 oxide glasses and dense films.", "g_per_cm3": 7.42}, "thermal_conductivity": {"method": "Calculated by the harmonic theory of Allen and Feldman, in r²SCAN+rVV10 without spin, by our plane-wave PAW DFT code. That relaxed each cell's atoms again at its volume, to 0.003 eV/Å, and found its force constants by perturbation theory, at 500 eV and Γ. They were interpolated to 4×4×4 wavevectors, with the long-ranged forces of the Born charges. A mode's diffusivity sums its couplings to the others by the heat flux, and we gave that sum's delta function a Gaussian's standard deviation of 0.98 to 1 meV, which is four spacings of the lower half of the modes. The modes have Bose–Einstein statistics, and the structure is frozen at every temperature. Anharmonicity, the long free paths of sound waves, any electrons' heat and a film's interfaces are left out.", "known_error": "It usually reads low, and it failed its check on films. For about 55 bulk oxide glasses at room temperature, it gave a median 0.8 of the measured value, and 0.65 to 1.1 for eight in ten. About a quarter of those were measured as diffusivities, which we multiplied by our own heat capacities. For 19 oxide and nitride films the median was 0.8 too, but that range was 0.5 to 1.6, and it predicted the changes between one laboratory's films no better than assuming none. In–Zn and In–Ga–Zn oxides read 0.45 to 0.75, and no oxide of Hf or Zr could be checked. Other temperatures are nearly unchecked, and the cold values can be much lower still, as Si₃N₄'s was at 100 K.", "numerical_tests": "In tests on three to fourteen oxide cells each, other k-points, a higher cutoff or HSE06 moved the value at 300 K by under 2%. Twice the atoms moved Al₂O₃'s by 2%, and SiO₂'s by −1 ± 8%. VASP's force constants, with our own sum, agreed within 3% in two cells.", "cautions": ["Some of these results are doubtful; see the notes after them."], "at_300_k_w_per_m_k": 0.685, "its_standard_error_over_the_cells": 0.009, "by_cell_at_300_k_w_per_m_k": {"1": 0.682, "2": 0.662, "3": 0.696, "4": 0.679, "5": 0.721, "6": 0.67}, "thermal_diffusivity_at_300_k_mm2_per_s": 0.308, "by_temperature_w_per_m_k": {"100 K": 0.37, "150 K": 0.491, "200 K": 0.578, "250 K": 0.64, "300 K": 0.685, "400 K": 0.741, "500 K": 0.773, "600 K": 0.792}, "notes_on_the_results": {"cautions": ["In cells 3 and 6, some interpolated modes away from Γ are imaginary, and are left out."]}}, "minimum_thermal_conductivity": {"method": "Cahill and Pohl's formula, for comparison, with the speeds of sound from Voigt's averages of VASP's r²SCAN+rVV10 elastic constants. For those a learned potential proposed how the ions follow a strain.", "known_error": "For about 75 oxides and nitrides, the value at 300 K was a median 1.0 times the measured one, and 0.7 to 1.6 for eight in ten. Such cells' Young's moduli average about a fifth under the measured ones, so the speeds are probably a tenth low.", "longitudinal_and_transverse_speeds_km_per_s": [4.15, 2.13], "at_300_k_w_per_m_k": 0.74, "at_high_temperature_w_per_m_k": 0.8}, "thermodynamics": {"method": "Our harmonic sums over the same r²SCAN+rVV10 modes of our DFT code, at constant volume.", "known_error": "They weren't checked against measurements. They leave out anharmonicity, expansion, the glass transition and the configurational entropy.", "heat_capacity_j_per_g_k": {"100 K": 0.139, "150 K": 0.198, "200 K": 0.242, "250 K": 0.276, "300 K": 0.3, "400 K": 0.332, "500 K": 0.35, "600 K": 0.361}, "vibrational_entropy_at_300_k_j_per_k_and_mole_of_atoms": 22.1, "zero_point_energy_mev_per_atom": 65.5}, "vibrations": {"method": "Our sums over the same harmonic r²SCAN+rVV10 modes and Allen–Feldman diffusivities of our DFT code, with the cells pooled. A participation ratio is 1 where all atoms share a mode's energy equally.", "known_error": "They weren't checked against measurements. In four cells of various glasses, VASP's wavenumbers agreed within about 5 cm⁻¹ (root mean square). So small a cell describes the lowest band poorly, and overstates a localised mode's participation ratio.", "columns": ["per cent of the modes", "their mean diffusivity in mm²/s", "per cent of the conductivity at 300 K", "their mean participation ratio at Γ", "per cent of the infrared intensity at Γ, by the Born charges of every cell"], "by_wavenumber_per_cm": {"0 to 50": [3.1, 0.639, 8.3, 0.23, 0.3], "50 to 100": [10.2, 0.417, 17.8, 0.26, 1.2], "100 to 150": [10.5, 0.345, 15.0, 0.29, 2.9], "150 to 200": [9.5, 0.28, 10.7, 0.36, 4.6], "200 to 250": [8.2, 0.241, 7.6, 0.4, 6.4], "250 to 300": [7.7, 0.278, 7.9, 0.36, 10.5], "300 to 350": [7.2, 0.304, 7.6, 0.35, 10.7], "350 to 400": [6.6, 0.286, 6.2, 0.32, 8.7], "400 to 450": [5.9, 0.249, 4.5, 0.27, 7.4], "450 to 500": [4.7, 0.249, 3.3, 0.23, 5.8], "500 to 550": [4.0, 0.221, 2.3, 0.2, 5.9], "550 to 600": [4.1, 0.235, 2.2, 0.18, 10.1], "600 to 650": [4.5, 0.235, 2.2, 0.2, 10.3], "650 to 700": [3.9, 0.269, 2.0, 0.2, 6.6], "700 to 750": [2.2, 0.263, 1.0, 0.21, 4.0], "750 to 800": [2.0, 0.269, 0.8, 0.17, 1.6], "800 to 850": [2.4, 0.123, 0.4, 0.15, 1.5], "850 to 900": [2.1, 0.071, 0.2, 0.11, 1.0], "900 to 950": [1.0, 0.041, 0.0, 0.05, 0.8]}}, "dielectric_response": {"method": "Perturbation theory in r²SCAN+rVV10 by our DFT code, on a shifted 2×2×2 mesh, with the ions' part from the harmonic modes at Γ. One soft mode can dominate that part in a cell, so these are medians over every cell.", "known_error": "These weren't themselves checked against measurements. In 356 oxide cells both constants were a median 2% above those of a method in VASP, whose static constant erred by about 25% against measured oxides. That one was 1.6 to 1.8 times too high for five of nine films with much La or Zr, and only 0.4 to 0.6 of the four highest measured constants, those of Nb₂O₅, SrTa₂O₆, LaLuO₃ and a bismuth borate.", "electronic_dielectric_constant": 4.23, "static_dielectric_constant": 21.5, "mean_born_charges_e": {"La": 4.36, "O": -2.46, "Ta": 5.74}}, "run_times": ["r²SCAN+rVV10 relaxation, perturbation theory with a field and Allen–Feldman sums in our DFT code, 6 runs (99 to 100 atoms): 561 to 785 s each on 16 vCPUs (AMD EPYC)."]}